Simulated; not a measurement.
{"material": "Ir₂P on AlP(001)", "family": "metallic compounds on III–V and II–VI semiconductors", "design": {"semiconductor": "AlP", "face": "(001)", "contact": "Ir2P"}, "name": "Ir₂P on AlP(001)", "semiconductor": "AlP", "semiconductor_face": "(001)", "contact": "Ir2P", "contact_structure": "relaxed from COD 1539075", "contact_space_group": "Fm-3m", "spin": "none, so any magnetic order is left out", "terminating_element": null, "segregated_element": null, "method": "Periodic cells of alternating semiconductor and contact, each with two interfaces and its own orientation of the contact, which takes the strain. The learned potential PET-MAD chose each cell's endings and arrangement. Our DFT code then relaxed all but the semiconductor's middle in r²SCAN (PAW, 480 eV). A barrier joins r²SCAN's Fermi level to the bulk's HSE06 band edges through the electrostatic potential in that middle, with spin–orbit coupling in the valence edge. It and the interface energy are means of the cell's two interfaces. The interface energy is against the bulk semiconductor and the strained contact, whose strain energy is the learned potential's, at the chemical potentials given, which are in the middle of any range that is left free, and against the pure element for any added atoms. That with no reservoir has each cell at the potentials that favour it least, of those that the two crystals allow. A relaxation has settled once its forces are under 0.12 eV/Å and the next step promises under 0.03 eV, or once they are under 0.35 eV/Å and two steps have gained under 0.03 eV.", "check_against_measurements": {"summary": "This method failed its comparison with measurements on such contacts. Against 47 published barriers of cleanly laid contacts on III–V crystals, nearly all pure metals and two on an antimony-covered face, it was 0.30 eV off (root mean square), and 0.19 eV too low on average. The difference between two contacts on one crystal was 0.22 eV off, which is worse than the 0.17 eV of predicting none, though the difference between two semiconductors under one metal did beat that. These compounds, the ordered alloys and interface energies are unchecked. So these values are this method's, and aren't known to be a real contact's.", "properties": {}}, "notes": ["with one cell, the barrier is that of the arrangement found, and another search could give a different one", "every interface is clean and at 0 K; the search lets the outer 3 to 4 Å of each crystal mix, which for a reactive metal can take up most or all of the contact, as that may be only 11 Å thick", "the search is short and can miss the lowest arrangement, and the barriers have no image lowering or band bending", "the k-mesh is shifted to leave out the zone's centre, so states at a band's very edge aren't sampled; a negative barrier means that the Fermi level lies in the band, and its size is rough", "VASP supplied the band edges' small steps from the k-mesh to the true extrema, and the spin–orbit shift"], "electron_barrier_eV": 0.3, "hole_barrier_eV": 1.96, "hse06_band_gap_eV": 2.26, "interface_energy_J_per_m2": 0.65, "interface_energy_with_no_reservoir_J_per_m2": 0.65, "values_are": "means over the cells", "cells_without_a_result": 0, "barrier_standard_error_eV": 0.14, "barrier_standard_error_is": "from the 0.14 eV by which such a contact's cells usually scatter", "chemical_potentials_against_the_elements_eV": {"Al": -0.78, "P": -0.71, "Ir": -0.36}, "cells": [{"contact_face": "(100)", "contact_strains_percent": [-1.4, -1.4], "area_angstrom2": 59.9, "formula": "Al32Ir40P52", "electron_barrier_eV": 0.3, "hole_barrier_eV": 1.96, "interface_energy_J_per_m2": 0.65, "k_mesh": [4, 4, 1], "largest_force_eV_per_angstrom": 0.037, "relaxation_settled": true, "thickest_mixed_layer_angstrom": 0.0, "contact_atoms": 56, "contact_atoms_over_3.6_angstrom_from_the_semiconductors": 40, "structure_from_the_learned_potential": {"lattice_angstrom": [[7.738, 0.0, 0.0], [0.0, 7.738, 0.0], [1.926, 1.938, 35.666]], "species": ["Ir", "Ir", "Ir", "Ir", "Ir", "Ir", "Ir", "Ir", "P", "P", "P", "P", "Ir", "Ir", "Ir", "Ir", "Ir", "Ir", "Ir", "Ir", "P", "P", "P", "P", "Al", "Al", "Al", "Al", "P", "P", "P", "P", "Al", "Al", "Al", "Al", "P", "P", "P", "P", "Al", "Al", "Al", "Al", "P", "P", "P", "P", "Al", "Al", "Al", "Al", "P", "P", "P", "P", "Al", "Al", "Al", "Al", "P", "P", "P", "P", "Al", "Al", "Al", "Al", "P", "P", "P", "P", "Al", "Al", "Al", "Al", "P", "P", "P", "P", "Al", "Al", "Al", "Al", "P", "P", "P", "P", "Ir", "Ir", "Ir", "Ir", "Ir", "Ir", "Ir", "Ir", "P", "P", "P", "P", "Ir", "Ir", "Ir", "Ir", "Ir", "Ir", "Ir", "Ir", "P", "P", "P", "P", "Ir", "Ir", "Ir", "Ir", "Ir", "Ir", "Ir", "Ir", "P", "P", "P", "P"], "cartesian_positions_angstrom": [[3.874, 3.866, -14.372], [3.874, 7.736, -14.372], [0.004, 3.866, -14.372], [0.004, 7.736, -14.372], [5.808, 1.932, -14.353], [5.808, 5.801, -14.353], [1.939, 5.801, -14.353], [1.939, 1.932, -14.353], [5.806, 3.867, -12.981], [5.806, 7.736, -12.981], [1.936, 3.867, -12.981], [1.936, 7.736, -12.981], [0.002, 3.866, -11.567], [3.871, 7.735, -11.567], [0.002, 7.735, -11.567], [3.871, 3.866, -11.567], [5.805, 1.931, -11.534], [5.805, 5.8, -11.534], [1.936, 5.8, -11.534], [1.936, 1.931, -11.534], [-0.0, 1.932, -10.29], [-0.0, 5.801, -10.29], [3.869, 1.932, -10.29], [3.869, 5.801, -10.29], [1.935, 1.937, -8.846], [5.804, 5.806, -8.846], [5.804, 1.937, -8.846], [1.935, 5.806, -8.846], [1.934, 3.871, -7.525], [5.803, 7.741, -7.525], [5.804, 3.872, -7.526], [1.934, 7.741, -7.526], [3.869, 3.87, -6.143], [3.869, 0.001, -6.143], [-0.0, 3.87, -6.143], [0.0, 0.001, -6.143], [3.869, 5.804, -4.788], [3.869, 1.935, -4.788], [0.0, 5.804, -4.788], [0.0, 1.935, -4.788], [5.804, 1.935, -3.42], [5.804, 5.804, -3.42], [1.935, 1.935, -3.42], [1.935, 5.804, -3.42], [5.804, 3.869, -2.052], [5.804, 0.0, -2.052], [1.935, 3.869, -2.052], [1.935, 0.0, -2.052], [0.0, 0.0, -0.684], [0.0, 3.869, -0.684], [3.869, 0.0, -0.684], [3.869, 3.869, -0.684], [0.0, 1.935, 0.684], [0.0, 5.804, 0.684], [3.869, 1.935, 0.684], [3.869, 5.804, 0.684], [1.935, 5.804, 2.052], [1.935, 1.935, 2.052], [5.804, 5.804, 2.052], [5.804, 1.935, 2.052], [1.935, 0.0, 3.42], [1.935, 3.869, 3.42], [5.804, 0.0, 3.42], [5.804, 3.869, 3.42], [3.869, 3.869, 4.788], [3.869, 0.0, 4.788], [7.738, 3.869, 4.788], [7.738, 0.0, 4.788], [3.87, 5.804, 6.17], [3.87, 1.934, 6.17], [7.738, 5.804, 6.17], [7.738, 1.934, 6.17], [1.935, 1.933, 7.525], [1.935, 5.803, 7.525], [5.804, 1.933, 7.526], [5.804, 5.802, 7.526], [1.936, 7.737, 8.908], [1.936, 3.868, 8.907], [5.804, 3.868, 8.909], [5.805, 7.737, 8.909], [3.87, 3.868, 10.229], [3.87, 7.737, 10.229], [0.001, 7.737, 10.229], [0.002, 3.868, 10.229], [3.868, 5.803, 11.674], [3.868, 1.934, 11.674], [7.737, 1.934, 11.674], [7.737, 5.803, 11.674], [3.869, -0.0, 12.919], [-0.0, 3.869, 12.919], [-0.0, -0.0, 12.919], [3.869, 3.869, 12.919], [1.935, 5.803, 12.951], [1.935, 1.933, 12.951], [5.804, 5.803, 12.951], [5.804, 1.933, 12.951], [5.802, 0.001, 14.368], [1.933, 0.001, 14.368], [5.802, 3.87, 14.368], [1.933, 3.87, 14.368], [3.867, 0.0, 15.737], [7.737, 0.0, 15.737], [7.736, 3.869, 15.737], [3.867, 3.869, 15.738], [1.932, 1.935, 15.757], [5.802, 1.935, 15.757], [1.932, 5.804, 15.757], [5.802, 5.804, 15.757], [-0.003, 1.936, 17.139], [-0.003, 5.805, 17.139], [3.866, 1.936, 17.139], [3.866, 5.805, 17.139], [1.931, 1.934, 18.525], [1.931, 5.804, 18.525], [5.8, 1.934, 18.525], [5.8, 5.804, 18.525], [-0.003, 3.869, 18.526], [-0.003, -0.0, 18.526], [3.866, 3.869, 18.526], [3.866, -0.0, 18.526], [5.8, 0.0, 19.913], [5.8, 3.87, 19.913], [1.93, 0.0, 19.913], [1.93, 3.87, 19.913]]}, "structure_relaxed_in_r2scan": {"lattice_angstrom": [[7.738, 0.0, 0.0], [0.0, 7.738, 0.0], [1.932, 1.935, 35.682]], "species": ["Ir", "Ir", "Ir", "Ir", "Ir", "Ir", "Ir", "Ir", "P", "P", "P", "P", "Ir", "Ir", "Ir", "Ir", "Ir", "Ir", "Ir", "Ir", "P", "P", "P", "P", "Al", "Al", "Al", "Al", "P", "P", "P", "P", "Al", "Al", "Al", "Al", "P", "P", "P", "P", "Al", "Al", "Al", "Al", "P", "P", "P", "P", "Al", "Al", "Al", "Al", "P", "P", "P", "P", "Al", "Al", "Al", "Al", "P", "P", "P", "P", "Al", "Al", "Al", "Al", "P", "P", "P", "P", "Al", "Al", "Al", "Al", "P", "P", "P", "P", "Al", "Al", "Al", "Al", "P", "P", "P", "P", "Ir", "Ir", "Ir", "Ir", "Ir", "Ir", "Ir", "Ir", "P", "P", "P", "P", "Ir", "Ir", "Ir", "Ir", "Ir", "Ir", "Ir", "Ir", "P", "P", "P", "P", "Ir", "Ir", "Ir", "Ir", "Ir", "Ir", "Ir", "Ir", "P", "P", "P", "P"], "cartesian_positions_angstrom": [[3.872, 3.867, -14.391], [3.872, 7.736, -14.391], [0.003, 3.867, -14.391], [0.003, 7.736, -14.391], [5.807, 1.932, -14.356], [5.807, 5.801, -14.356], [1.938, 5.801, -14.356], [1.938, 1.932, -14.356], [5.806, 3.867, -12.998], [5.806, 7.736, -12.998], [1.937, 3.867, -12.998], [1.937, 7.736, -12.998], [0.002, 3.867, -11.566], [3.871, 7.736, -11.566], [0.002, 7.736, -11.566], [3.871, 3.867, -11.566], [5.805, 1.933, -11.524], [5.805, 5.802, -11.524], [1.936, 5.802, -11.524], [1.936, 1.933, -11.524], [0.001, 1.932, -10.297], [0.001, 5.802, -10.297], [3.871, 1.932, -10.297], [3.871, 5.802, -10.297], [1.936, 1.935, -8.862], [5.805, 5.804, -8.862], [5.805, 1.935, -8.862], [1.936, 5.804, -8.862], [1.935, 3.87, -7.53], [5.804, 7.739, -7.53], [5.804, 3.87, -7.53], [1.935, 7.739, -7.53], [3.87, 3.869, -6.163], [3.87, -0.0, -6.163], [0.0, 3.869, -6.163], [0.0, -0.0, -6.163], [3.869, 5.804, -4.788], [3.869, 1.935, -4.788], [0.0, 5.804, -4.788], [0.0, 1.935, -4.788], [5.804, 1.935, -3.42], [5.804, 5.804, -3.42], [1.935, 1.935, -3.42], [1.935, 5.804, -3.42], [5.804, 3.869, -2.052], [5.804, 0.0, -2.052], [1.935, 3.869, -2.052], [1.935, 0.0, -2.052], [0.0, 0.0, -0.684], [0.0, 3.869, -0.684], [3.869, 0.0, -0.684], [3.869, 3.869, -0.684], [0.0, 1.935, 0.684], [0.0, 5.804, 0.684], [3.869, 1.935, 0.684], [3.869, 5.804, 0.684], [1.935, 5.804, 2.052], [1.935, 1.935, 2.052], [5.804, 5.804, 2.052], [5.804, 1.935, 2.052], [1.935, 0.0, 3.42], [1.935, 3.869, 3.42], [5.804, 0.0, 3.42], [5.804, 3.869, 3.42], [3.869, 3.869, 4.788], [3.869, 0.0, 4.788], [7.738, 3.869, 4.788], [7.738, 0.0, 4.788], [3.871, 5.804, 6.162], [3.871, 1.934, 6.162], [7.74, 5.804, 6.162], [7.74, 1.934, 6.162], [1.936, 1.933, 7.536], [1.936, 5.803, 7.536], [5.806, 1.933, 7.537], [5.806, 5.803, 7.537], [1.938, 7.737, 8.906], [1.938, 3.868, 8.906], [5.808, 3.868, 8.907], [5.808, 7.737, 8.907], [3.873, 3.867, 10.241], [3.873, 7.736, 10.241], [0.004, 7.736, 10.241], [0.004, 3.867, 10.241], [3.872, 5.802, 11.677], [3.872, 1.932, 11.677], [7.742, 1.932, 11.677], [7.742, 5.802, 11.677], [3.872, -0.002, 12.905], [0.003, 3.867, 12.904], [0.003, -0.002, 12.904], [3.872, 3.867, 12.905], [1.938, 5.802, 12.946], [1.938, 1.932, 12.946], [5.807, 5.802, 12.946], [5.807, 1.932, 12.946], [5.806, -0.002, 14.377], [1.937, -0.002, 14.377], [5.806, 3.867, 14.377], [1.937, 3.867, 14.377], [3.871, -0.002, 15.736], [7.74, -0.002, 15.736], [7.74, 3.867, 15.736], [3.871, 3.867, 15.736], [1.936, 1.933, 15.771], [5.806, 1.933, 15.771], [1.936, 5.802, 15.771], [5.806, 5.802, 15.771], [0.002, 1.932, 17.132], [0.002, 5.802, 17.132], [3.871, 1.932, 17.132], [3.871, 5.802, 17.132], [1.936, 1.932, 18.53], [1.936, 5.802, 18.53], [5.805, 1.932, 18.53], [5.805, 5.802, 18.531], [0.001, 3.867, 18.531], [0.001, -0.002, 18.531], [3.87, 3.867, 18.531], [3.87, -0.002, 18.531], [5.804, -0.002, 19.93], [5.804, 3.867, 19.93], [1.935, -0.002, 19.93], [1.935, 3.867, 19.93]]}}], "run_times": ["structure search with the learned potential PET-MAD, 2 runs (124 to 157 atoms): 591 to 715 s each on 16 vCPUs (AMD EPYC, Intel Xeon).", "r²SCAN relaxation in our DFT code (124 atoms): 61 s on 16 vCPUs (AMD EPYC).", "r²SCAN single point in our DFT code (124 atoms): 299 s on 16 vCPUs (AMD EPYC)."]}